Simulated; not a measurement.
{"formula": "TiO2", "space_group": "Pbca", "property": "Seebeck coefficient against doping and temperature", "of": {"carriers": "electrons"}, "method": {"name": "Boltzmann equation at a constant relaxation time, on HSE06's bands with spin–orbit coupling, as our own script fitted them to its levels and r²SCAN's", "program": "The DFT code and BoltzTraP2 26.3.1", "known_error": "In our only tests with gaps over 1 eV in r²SCAN, on three oxides and TiCoSb, whose gaps reach 2.2 eV, it fell short of all 14 measured coefficients, typically by a third. Our checks add no k-points between the lines that a note describes, so a value can occasionally be off by several times what they show, above all where many bands cross near an edge, as in a supercell."}, "notes": ["Each mass is that of one parabolic band with as many electrons and the same conductivity or Seebeck coefficient.", "The values without an axis are for grains of all orientations side by side.", "While one sign of carrier conducts, the coefficient depends on how the relaxation time changes with energy, and not on its length. The second set of values has scattering in proportion to the density of states, which in doped crystals missed measurements by more, nearly always falling short, and sometimes had the wrong sign.", "The highest power factor is sought among the dopings of 10¹⁷ to 10²¹ per cm³ that give the coefficient the carriers' own sign, and leave the Fermi level within 0.5 eV of the gap.", "Doping only moves the Fermi level in the static crystal's bands, which is crude at 10²¹ per cm³. Phonon drag and polarons are left out, and whether the crystal can be so doped or so heated isn't calculated.", "The remaining notes are on the crystal's structure and ground state.", "The gap in r²SCAN is typically 20 to 30% too narrow, by our tests."], "values": {"net_doping_per_cm3": [1e+18, 1e+19, 1e+20, 1e+21], "seebeck_coefficient_microvolt_per_K": {"300 K": [-574, -376, -186, -50], "600 K": [-657, -459, -264, -94], "900 K": [-706, -508, -312, -130]}, "seebeck_coefficient_with_scattering_by_density_of_states_microvolt_per_K": {"300 K": [-536, -339, -152, -24], "600 K": [-614, -416, -221, -51], "900 K": [-658, -460, -263, -78]}, "seebeck_coefficient_by_axis_microvolt_per_K": {"a": {"300 K": [-578, -380, -190, -50], "600 K": [-661, -462, -267, -96], "900 K": [-714, -516, -319, -142]}, "b": {"300 K": [null, null, -202, null], "600 K": [-675, -477, -281, -104], "900 K": [-723, -525, -328, -143]}, "c": {"300 K": [-569, -371, -181, -47], "600 K": [-651, -453, -258, -89], "900 K": [-700, -501, -305, -124]}}, "conductivity_over_relaxation_time_1e18_per_ohm_m_s": {"300 K": [0.02, 0.2, 2.0, 18], "600 K": [0.019, 0.19, 1.9, 17], "900 K": [0.017, 0.17, 1.7, 14]}, "conductivity_over_relaxation_time_by_axis_1e18_per_ohm_m_s": {"a": {"300 K": [0.0072, 0.072, 0.73, 6.9], "600 K": [0.0071, 0.071, 0.7, 6.4], "900 K": [0.0064, 0.064, 0.63, 5.6]}, "b": {"300 K": [null, null, 1.1, 13], "600 K": [0.012, 0.12, 1.2, 12], "900 K": [0.011, 0.11, 1.1, 10]}, "c": {"300 K": [0.043, 0.43, 4.2, 35], "600 K": [0.039, 0.39, 3.8, 32], "900 K": [0.034, 0.34, 3.3, 27]}}, "fermi_level_above_the_conduction_band_bottom_eV": {"300 K": [-0.11, -0.05, 0.02, 0.19], "600 K": [-0.27, -0.15, -0.02, 0.17], "900 K": [-0.46, -0.28, -0.1, 0.14]}, "conductivity_mass_in_electron_masses": {"300 K": [1.4, 1.4, 1.4, 1.6], "600 K": [1.5, 1.5, 1.5, 1.7], "900 K": [1.7, 1.7, 1.7, 2.0]}, "seebeck_mass_in_electron_masses": {"300 K": [1.9, 1.9, 1.8, 1.7], "600 K": [1.8, 1.8, 1.8, 1.7], "900 K": [1.7, 1.7, 1.7, 1.7]}, "highest_power_factor_over_relaxation_time_1e10_W_per_m_K2_s": {"300 K": 7.3, "600 K": 18, "900 K": 26}, "doping_at_that_power_factor_per_cm3": {"300 K": 2e+20, "600 K": 4e+20, "900 K": 6e+20}, "seebeck_coefficient_at_that_power_factor_microvolt_per_K": {"300 K": -146, "600 K": -155, "900 K": -166}, "gap_of_these_bands_eV": 3.87}, "structure": {"cell": {"a": 5.135, "b": 9.189, "c": 5.454}, "sites": [["Ti", "8c", 0.1382, 0.129, 0.0944], ["O", "8c", 0.0353, 0.7302, 0.11], ["O", "8c", 0.1829, 0.5103, 0.3511]], "relaxed_in": "r²SCAN", "starting_structure": "a measured one from the Crystallography Open Database"}, "ground_state": {"method": "r²SCAN", "program": "dft", "energy_above_hull_meV_per_atom": 0, "magnetic_order": "none"}, "notes_on_the_results": {"notes": ["The bands are r²SCAN's, corrected by a fit to HSE06's own levels at 38 k-points. Near the edges the fit misses a point that is left out of it by about 4 meV, on average.", "The bands have a gap of 3.87 eV, against a gap of 2.74 eV in r²SCAN with spin–orbit coupling.", "Within 0.3 eV of their bottom, the conduction bands have minima at Γ (one valley).", "The sums count the calculated bands' states within 1.2 eV of the band edges, with BoltzTraP2's limit on the Fermi function's argument (fd._FD_XMAX) set to 60. For the second set, our script finds the mean squared velocity at each energy in bins of 0.005 meV, on up to eight randomly shifted k-meshes.", "BoltzTraP2 interpolated the bands from 324 k-points that symmetry leaves distinct, and misses further points near the edges by about 1 meV. The crystal's lattice planes lie up to 9.2 Å apart, so each k-point near a band edge was put on a line of 12 across the zone, at right angles to those planes. As a check, the sums were repeated with lines of half as many, and with a Fourier series that is smoother from one line to the next, each time with other random shifts. That changes the given tables of Seebeck coefficients and conductivities by 5% or less, with a coefficient's size taken as at least 86 μV/K and at most 500. Any that it changes by over 5%, or doesn't give, is null, as is an axis's coefficient wherever its conductivity is. So is any mass or power factor that rests on one, or itself changes by over 10%, or whose best doping isn't settled."]}, "run_times": {"this_property": ["r²SCAN+SOC single point with band energies, 8 runs (24 atoms, 36 k-points): from 13 s (bands at 8 k-points) to 3.2 min (bands at 67 k-points) on 16 vCPUs, summing to 7.3 min.", "Gaussian-process model of a hybrid's correction to the bands, 3 runs: 2 to 3 s each on 4 vCPUs (AMD EPYC), summing to 7 s.", "HSE06+SOC single point with band energies, 4 runs (24 atoms, 18 k-points, light settings): from 88 s (bands at 6 k-points) to 1.8 min (bands at 9 k-points) on 32 vCPUs (AMD EPYC), summing to 6.4 min.", "BoltzTraP2, band interpolation and Boltzmann transport, 3 runs (24 atoms, 27 bands): from 35 s (206 irreducible k-points) to 46 s (324 irreducible k-points) on 4 vCPUs (AMD EPYC), summing to 1.9 min.", "BoltzTraP2, band interpolation and search for valleys (24 atoms, 27 bands, 130 irreducible k-points): 4 s on 4 vCPUs (AMD EPYC).", "Together these used 5.5 vCPU-hours."]}}